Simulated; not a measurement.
{"formula": "CaCuZn3", "space_group": "Cmcm", "property": "plasma frequency and Fermi velocity", "method": {"name": "r²SCAN", "program": "The DFT code and BoltzTraP2 26.3.1", "known_error": "In our tests on 28 metals, its plasma frequencies missed the measured ones by 13% in the median and were mostly too high, most of all in the magnets Fe and FeSn, at 1.7 and 2.6 times the measured."}, "notes": ["BoltzTraP2 interpolated the bands from 3684 irreducible k-points. The sums over the Fermi surface are at 300 K, without spin–orbit coupling. The plasma frequency is Drude's, unscreened. All electrons are taken to have one mean free path λ, which isn't calculated. Correlations that make electrons heavier are left out."], "values": {"plasma_frequency_eV": 6.35, "rms_fermi_velocity_1e5_m_per_s": 7.73, "resistivity_times_mean_free_path_1e-16_ohm_m2": 10.2, "lowest_plasma_frequency_eV": 5.72, "highest_plasma_frequency_eV": 6.72, "resistivity_times_mean_free_path_along_best_axis_1e-16_ohm_m2": 8.82, "resistivity_times_mean_free_path_along_worst_axis_1e-16_ohm_m2": 13.0}, "structure": {"cell": {"a": 5.823, "b": 10.608, "c": 5.8}, "sites": [["Ca", "4c", 0, 0.2471, 0.25], ["Cu", "4c", 0, 0.6378, 0.25], ["Zn", "4c", 0, 0.8657, 0.25], ["Zn", "8e", 0.2641, 0, 0]], "relaxed_in": "r²SCAN", "starting_structure": "a calculated one from the Alexandria database"}, "ground_state": {"method": "r²SCAN", "program": "dft", "energy_above_hull_meV_per_atom": 56, "magnetic_order": "none"}, "notes_on_the_results": {"notes": ["The plasma frequency is 6.72 eV along a, 6.57 along c and 5.72 along b, with a root mean square of 6.35. On their own k-mesh, these sums have 0.46 states per eV and atom at the Fermi level.", "The resistivity times λ is 8.82 × 10⁻¹⁶ Ω m² along a, 9.51 along c and 13.0 along b, with a harmonic mean of 10.2."]}, "run_times": {"this_property": ["r²SCAN single point with band energies, 11 runs (10 atoms, 256 k-points): from 10 s (bands at 84 k-points) to 37 s (bands at 1,332 k-points) on 16 vCPUs (AMD EPYC), summing to 4.2 min.", "BoltzTraP2, band interpolation and Boltzmann transport, 4 runs (10 atoms, 7 bands): from 8 s (84 irreducible k-points) to 19 s (1,332 irreducible k-points) on 4 vCPUs (AMD EPYC), summing to 52 s.", "BoltzTraP2, band interpolation and Boltzmann transport (10 atoms, 7 bands, 3,684 irreducible k-points): 43 s on 32 vCPUs (AMD EPYC).", "Together these used 94 vCPU-minutes."]}}